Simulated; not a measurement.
{"material": "TiN(001) on OsB₂(110) (ruthenium diboride structure)", "family": "metal films on ceramics with which they would react", "design": {"metal": "TiN(001)", "substrate": "OsB2(110)"}, "interface": "TiN(001) on OsB₂(110) (ruthenium diboride structure)", "metal_structure": "rock salt", "model": "A clean film on a clean face, at 0 K. It is strained to a common cell with at least six of its atoms to a layer, and never to a smaller one or a multiple of that, even where the two lattices match, so it usually meets the face at many different sites. The work of adhesion is the work to part them, or twice the metal's surface energy if that is less. The contact angle follows from it by the Young–Dupré equation.", "method": "r²SCAN+rVV10 with PAW at 450 eV, in the DFT code. The learned potential PET-MAD searched for the face's reconstruction and the film's placing, and DFT relaxed the lowest that it found, with the ceramic's lower half held and the film's outer layers rigid. There is no dipole correction. Each material's crystal and surface energy, and an insulator's band edges, were calculated once beforehand, and aren't among this design's timed runs.", "check_against_measurements": {"summary": "This method failed its check. On 45 pairs that would react, changes in the work of adhesion were 1.3 J/m² from those of liquid drops, mostly read at second hand, where 0.45 was allowed and predicting none gives 0.94. Under half of the large changes had the right sign. The drops' works were divided by 0.78, for temperature. A real drop lies on the products of its reaction, while this film lies on the unreacted crystal. The angle was not scored, and the height and any barrier are unchecked.", "properties": {}}, "warnings": ["The film is perfectly ordered, and none of its elements is let gather at a face. Its contact angle is only formal."], "work_of_adhesion_J_per_m2": 2.13, "work_to_part_J_per_m2": 2.13, "work_to_part_before_sides_relax_J_per_m2": 3.86, "work_to_part_by_PET_MAD_J_per_m2": 1.12, "given_back_as_sides_relax_J_per_m2": {"film": 1.35, "ceramic": 0.38}, "contact_angle_degrees": 79, "metal_surface_energy_J_per_m2": 1.78, "ceramic_surface_energy_mean_of_both_faces_J_per_m2": 2.48, "first_layer_above_highest_ceramic_atom_angstrom": 1.69, "first_layer_to_nearest_ceramic_atom": {"N–B": {"least_angstrom": 1.54, "mean_angstrom": 2.59, "film_atoms": 12, "film_atoms_near_the_least": 2, "near_means_within_angstrom": 0.35}, "N–Os": {"least_angstrom": 2.91, "mean_angstrom": 3.16, "film_atoms": 12, "film_atoms_near_the_least": 9, "near_means_within_angstrom": 0.35}, "Ti–B": {"least_angstrom": 2.28, "mean_angstrom": 2.49, "film_atoms": 12, "film_atoms_near_the_least": 10, "near_means_within_angstrom": 0.35}, "Ti–Os": {"least_angstrom": 2.62, "mean_angstrom": 2.92, "film_atoms": 12, "film_atoms_near_the_least": 8, "near_means_within_angstrom": 0.35}}, "in_the_top_angstrom_of_a_cell_of_the_bare_face": "4 B and 2 Os", "area_angstrom2": 111.7, "film_principal_strains": [0.0263, 0.0157], "angle_as_laid_between_film_shortest_in_plane_bond_and_face_shortest_repeat_degrees": 18.6, "k_mesh": [4, 2, 1], "crystals": ["OsB₂ is indexed in Pmmn, with a = 2.871 Å, b = 4.674 Å, c = 4.071 Å, as DFT relaxed it. It started from the Crystallography Open Database's entry 1510804, which PET-MAD relaxed first."], "structure_relaxed_by_PET_MAD": {"cell_angstrom": [[-5.485, 4.071, 0.0], [-10.97, -12.214, 0.0], [0.0, 0.0, 27.811]], "elements": ["B", "B", "B", "B", "B", "B", "B", "B", "B", "B", "Os", "Os", "Os", "Os", "Os", "Os", "Os", "Os", "Os", "Os", "B", "B", "B", "B", "B", "B", "B", "B", "B", "B", "B", "B", "B", "B", "B", "B", "B", "B", "B", "B", "Os", "Os", "Os", "Os", "Os", "Os", "Os", "Os", "Os", "Os", "B", "B", "B", "B", "B", "B", "B", "B", "B", "B", "B", "B", "B", "B", "B", "B", "B", "B", "B", "B", "Os", "Os", "Os", "Os", "Os", "Os", "Os", "Os", "Os", "Os", "B", "B", "B", "B", "B", "B", "B", "B", "B", "B", "B", "B", "B", "B", "B", "B", "B", "B", "B", "B", "Os", "Os", "Os", "Os", "Os", "Os", "Os", "Os", "Os", "Os", "B", "B", "B", "B", "B", "B", "B", "B", "B", "B", "Ti", "Ti", "Ti", "Ti", "Ti", "Ti", "Ti", "Ti", "Ti", "Ti", "Ti", "Ti", "N", "N", "N", "N", "N", "N", "N", "N", "N", "N", "N", "N", "Ti", "Ti", "Ti", "Ti", "Ti", "Ti", "Ti", "Ti", "Ti", "Ti", "Ti", "Ti", "N", "N", "N", "N", "N", "N", "N", "N", "N", "N", "N", "N", "Ti", "Ti", "Ti", "Ti", "Ti", "Ti", "Ti", "Ti", "Ti", "Ti", "Ti", "Ti", "N", "N", "N", "N", "N", "N", "N", "N", "N", "N", "N", "N", "Ti", "Ti", "Ti", "Ti", "Ti", "Ti", "Ti", "Ti", "Ti", "Ti", "Ti", "Ti", "N", "N", "N", "N", "N", "N", "N", "N", "N", "N", "N", "N"], "positions_angstrom": [[-12.681, -6.668, 5.5], [-7.196, -2.596, 5.5], [-7.196, -6.668, 5.5], [-12.681, -10.739, 5.5], [-7.196, 1.475, 5.5], [-9.938, -9.619, 5.5], [-9.938, -1.476, 5.5], [-9.938, -5.548, 5.5], [-4.453, 2.595, 5.5], [-4.453, -1.476, 5.5], [-8.029, -8.766, 5.966], [-8.029, -0.624, 5.966], [-8.029, -4.695, 5.966], [-13.514, -8.766, 5.966], [-2.544, -0.624, 5.966], [-10.771, -11.592, 5.967], [-10.771, -3.449, 5.967], [-10.771, -7.52, 5.967], [-5.286, 0.622, 5.967], [-5.286, -3.449, 5.967], [-11.544, -5.528, 6.246], [-6.059, -1.456, 6.246], [-6.059, -5.528, 6.246], [-11.544, -9.599, 6.246], [-6.059, 2.615, 6.246], [-14.287, -6.688, 6.247], [-8.802, -2.616, 6.247], [-8.802, -6.688, 6.247], [-3.316, 1.455, 6.247], [-3.316, -2.616, 6.247], [-11.175, -6.666, 7.864], [-5.69, -2.594, 7.864], [-11.175, -2.594, 7.864], [-11.175, -10.737, 7.864], [-5.69, 1.477, 7.864], [-13.918, -5.548, 7.864], [-8.433, -1.477, 7.864], [-8.433, -5.548, 7.864], [-13.918, -9.62, 7.864], [-2.948, -1.477, 7.864], [-11.948, -4.693, 8.377], [-6.463, -0.621, 8.377], [-6.463, -4.693, 8.377], [-11.948, -8.764, 8.377], [-0.978, -0.621, 8.377], [-14.69, -7.521, 8.376], [-9.205, -3.449, 8.376], [-9.205, -7.521, 8.376], [-3.72, 0.622, 8.376], [-3.72, -3.449, 8.376], [-9.979, -9.614, 8.829], [-9.979, -1.471, 8.829], [-9.979, -5.542, 8.829], [-4.494, 2.6, 8.829], [-4.494, -1.471, 8.829], [-12.722, -6.672, 8.829], [-7.237, -2.6, 8.829], [-7.237, -6.672, 8.829], [-12.722, -10.743, 8.829], [-7.237, 1.471, 8.829], [-9.646, -10.736, 10.331], [-9.64, -2.596, 10.328], [-9.636, -6.669, 10.326], [-4.182, 1.475, 10.343], [-4.154, -2.591, 10.342], [-12.387, -5.546, 10.342], [-6.891, -1.473, 10.335], [-6.897, -5.542, 10.327], [-12.402, -9.618, 10.334], [-1.435, -1.47, 10.342], [-10.424, -8.775, 10.805], [-4.946, -4.699, 10.776], [-10.413, -4.707, 10.802], [-4.961, 3.444, 10.804], [-4.941, -0.628, 10.807], [-13.18, -7.512, 10.795], [-7.676, -3.437, 10.799], [-7.677, -7.516, 10.791], [-2.222, 0.621, 10.79], [-7.686, 0.632, 10.815], [-13.948, -5.545, 11.31], [-8.453, -1.47, 11.263], [-8.442, -5.553, 11.277], [-13.96, -9.615, 11.287], [-2.975, -1.508, 11.36], [-11.193, -6.669, 11.273], [-5.696, -2.585, 11.324], [-11.193, -2.595, 11.279], [-11.213, -10.735, 11.26], [-5.746, 1.498, 11.325], [-13.547, -6.708, 12.842], [-8.097, -2.544, 12.802], [-8.058, -6.669, 12.818], [-2.627, 1.427, 12.807], [-2.623, -2.561, 13.019], [-10.846, -9.653, 12.812], [-5.342, -5.547, 12.796], [-10.775, -5.562, 12.822], [-5.406, 2.609, 12.889], [-5.36, -1.456, 12.874], [-8.844, -8.822, 13.288], [-8.887, -0.559, 13.173], [-8.806, -4.659, 13.2], [-14.356, -8.808, 13.236], [-3.436, -0.591, 13.249], [-11.56, -7.56, 13.197], [-6.15, -3.432, 13.236], [-11.609, -3.482, 13.21], [-11.624, -11.627, 13.196], [-6.129, 0.601, 13.239], [-12.377, -5.556, 13.594], [-6.976, -1.438, 13.76], [-6.882, -5.527, 13.698], [-12.441, -9.653, 13.668], [-1.537, -1.407, 14.248], [-9.686, -10.769, 13.627], [-9.65, -2.575, 13.732], [-9.643, -6.679, 13.702], [-4.199, 1.454, 13.623], [-4.259, -2.673, 14.23], [-13.363, -2.136, 15.679], [-11.949, -4.835, 16.101], [-10.486, -7.56, 15.953], [-14.599, -6.188, 16.059], [-13.187, -8.854, 15.974], [-17.318, -7.407, 15.908], [-15.85, -10.176, 15.878], [-20.164, -8.819, 15.915], [-18.604, -12.019, 15.696], [-17.407, -14.57, 15.972], [-21.559, -13.276, 15.46], [-9.201, -3.58, 16.001], [-11.259, -2.868, 16.136], [-9.912, -5.532, 16.095], [-13.949, -4.167, 16.101], [-12.61, -6.853, 16.092], [-16.638, -5.498, 16.063], [-15.282, -8.223, 16.109], [-13.869, -10.928, 16.056], [-17.957, -9.606, 15.787], [-16.601, -12.396, 16.057], [-20.723, -10.958, 15.781], [-19.412, -13.826, 16.094], [-7.116, -4.242, 16.109], [-7.032, -4.237, 18.106], [-11.202, -2.78, 18.119], [-9.799, -5.563, 18.125], [-13.958, -4.142, 18.143], [-12.558, -6.909, 18.134], [-16.683, -5.53, 18.125], [-15.308, -8.265, 18.118], [-13.92, -10.977, 18.093], [-18.026, -9.652, 17.979], [-16.676, -12.349, 18.08], [-20.737, -11.021, 18.028], [-19.432, -13.688, 18.092], [-13.258, -2.148, 18.078], [-11.891, -4.856, 18.112], [-10.512, -7.57, 18.08], [-14.622, -6.211, 18.107], [-13.24, -8.932, 18.081], [-17.353, -7.592, 18.053], [-15.981, -10.299, 18.016], [-20.064, -8.962, 18.023], [-18.708, -11.675, 17.976], [-17.325, -14.409, 18.067], [-21.452, -13.013, 18.061], [-9.142, -3.524, 18.093], [-13.238, -2.158, 20.199], [-11.867, -4.872, 20.199], [-10.496, -7.586, 20.199], [-14.609, -6.229, 20.199], [-13.238, -8.943, 20.199], [-17.352, -7.586, 20.199], [-15.981, -10.3, 20.199], [-20.094, -8.943, 20.199], [-18.723, -11.658, 20.199], [-17.352, -14.372, 20.199], [-21.466, -13.015, 20.199], [-9.124, -3.515, 20.199], [-11.181, -2.836, 20.199], [-9.81, -5.551, 20.199], [-13.924, -4.194, 20.199], [-12.552, -6.908, 20.199], [-16.666, -5.551, 20.199], [-15.295, -8.265, 20.199], [-13.924, -10.979, 20.199], [-18.038, -9.622, 20.199], [-16.666, -12.336, 20.199], [-20.78, -10.979, 20.199], [-19.409, -13.693, 20.199], [-7.067, -4.194, 20.199], [-7.067, -4.194, 22.311], [-11.181, -2.836, 22.311], [-9.81, -5.551, 22.311], [-13.924, -4.194, 22.311], [-12.552, -6.908, 22.311], [-16.666, -5.551, 22.311], [-15.295, -8.265, 22.311], [-13.924, -10.979, 22.311], [-18.038, -9.622, 22.311], [-16.666, -12.336, 22.311], [-20.78, -10.979, 22.311], [-19.409, -13.693, 22.311], [-13.238, -2.158, 22.311], [-11.867, -4.872, 22.311], [-10.496, -7.586, 22.311], [-14.609, -6.229, 22.311], [-13.238, -8.943, 22.311], [-17.352, -7.586, 22.311], [-15.981, -10.3, 22.311], [-20.094, -8.943, 22.311], [-18.723, -11.658, 22.311], [-17.352, -14.372, 22.311], [-21.466, -13.015, 22.311], [-9.124, -3.515, 22.311]]}, "structure_relaxed_by_DFT": {"cell_angstrom": [[-5.485, 4.071, 0.0], [-10.97, -12.214, 0.0], [0.0, 0.0, 27.811]], "elements": ["B", "B", "B", "B", "B", "B", "B", "B", "B", "B", "Os", "Os", "Os", "Os", "Os", "Os", "Os", "Os", "Os", "Os", "B", "B", "B", "B", "B", "B", "B", "B", "B", "B", "B", "B", "B", "B", "B", "B", "B", "B", "B", "B", "Os", "Os", "Os", "Os", "Os", "Os", "Os", "Os", "Os", "Os", "B", "B", "B", "B", "B", "B", "B", "B", "B", "B", "B", "B", "B", "B", "B", "B", "B", "B", "B", "B", "Os", "Os", "Os", "Os", "Os", "Os", "Os", "Os", "Os", "Os", "B", "B", "B", "B", "B", "B", "B", "B", "B", "B", "B", "B", "B", "B", "B", "B", "B", "B", "B", "B", "Os", "Os", "Os", "Os", "Os", "Os", "Os", "Os", "Os", "Os", "B", "B", "B", "B", "B", "B", "B", "B", "B", "B", "Ti", "Ti", "Ti", "Ti", "Ti", "Ti", "Ti", "Ti", "Ti", "Ti", "Ti", "Ti", "N", "N", "N", "N", "N", "N", "N", "N", "N", "N", "N", "N", "Ti", "Ti", "Ti", "Ti", "Ti", "Ti", "Ti", "Ti", "Ti", "Ti", "Ti", "Ti", "N", "N", "N", "N", "N", "N", "N", "N", "N", "N", "N", "N", "Ti", "Ti", "Ti", "Ti", "Ti", "Ti", "Ti", "Ti", "Ti", "Ti", "Ti", "Ti", "N", "N", "N", "N", "N", "N", "N", "N", "N", "N", "N", "N", "Ti", "Ti", "Ti", "Ti", "Ti", "Ti", "Ti", "Ti", "Ti", "Ti", "Ti", "Ti", "N", "N", "N", "N", "N", "N", "N", "N", "N", "N", "N", "N"], "positions_angstrom": [[-12.681, -6.668, 5.5], [-7.196, -2.596, 5.5], [-7.196, -6.668, 5.5], [-12.681, -10.739, 5.5], [-7.196, 1.475, 5.5], [-9.938, -9.619, 5.5], [-9.938, -1.476, 5.5], [-9.938, -5.548, 5.5], [-4.453, 2.595, 5.5], [-4.453, -1.476, 5.5], [-8.029, -8.766, 5.966], [-8.029, -0.624, 5.966], [-8.029, -4.695, 5.966], [-13.514, -8.766, 5.966], [-2.544, -0.624, 5.966], [-10.771, -11.592, 5.967], [-10.771, -3.449, 5.967], [-10.771, -7.52, 5.967], [-5.286, 0.622, 5.967], [-5.286, -3.449, 5.967], [-11.544, -5.528, 6.246], [-6.059, -1.456, 6.246], [-6.059, -5.528, 6.246], [-11.544, -9.599, 6.246], [-6.059, 2.615, 6.246], [-14.287, -6.688, 6.247], [-8.802, -2.616, 6.247], [-8.802, -6.688, 6.247], [-3.316, 1.455, 6.247], [-3.316, -2.616, 6.247], [-11.175, -6.666, 7.864], [-5.69, -2.594, 7.864], [-11.175, -2.594, 7.864], [-11.175, -10.737, 7.864], [-5.69, 1.477, 7.864], [-13.918, -5.548, 7.864], [-8.433, -1.477, 7.864], [-8.433, -5.548, 7.864], [-13.918, -9.62, 7.864], [-2.948, -1.477, 7.864], [-11.948, -4.693, 8.377], [-6.463, -0.621, 8.377], [-6.463, -4.693, 8.377], [-11.948, -8.764, 8.377], [-0.978, -0.621, 8.377], [-14.69, -7.521, 8.376], [-9.205, -3.449, 8.376], [-9.205, -7.521, 8.376], [-3.72, 0.622, 8.376], [-3.72, -3.449, 8.376], [-9.979, -9.614, 8.829], [-9.979, -1.471, 8.829], [-9.979, -5.542, 8.829], [-4.494, 2.6, 8.829], [-4.494, -1.471, 8.829], [-12.722, -6.672, 8.829], [-7.237, -2.6, 8.829], [-7.237, -6.672, 8.829], [-12.722, -10.743, 8.829], [-7.237, 1.471, 8.829], [-9.642, -10.727, 10.32], [-9.641, -2.585, 10.319], [-9.637, -6.659, 10.313], [-4.182, 1.486, 10.336], [-4.158, -2.581, 10.339], [-12.389, -5.558, 10.324], [-6.893, -1.481, 10.334], [-6.898, -5.55, 10.318], [-12.398, -9.627, 10.32], [-1.435, -1.483, 10.336], [-10.42, -8.757, 10.783], [-4.953, -4.682, 10.76], [-10.417, -4.694, 10.78], [-4.961, 3.465, 10.793], [-4.944, -0.615, 10.791], [-13.173, -7.528, 10.784], [-7.672, -3.449, 10.798], [-7.678, -7.527, 10.774], [-2.215, 0.61, 10.784], [-7.688, 0.626, 10.824], [-13.939, -5.549, 11.294], [-8.45, -1.478, 11.27], [-8.439, -5.557, 11.271], [-13.952, -9.623, 11.282], [-2.973, -1.501, 11.353], [-11.182, -6.664, 11.269], [-5.693, -2.581, 11.322], [-11.188, -2.592, 11.266], [-11.2, -10.721, 11.259], [-5.739, 1.506, 11.328], [-13.541, -6.707, 12.854], [-8.11, -2.541, 12.854], [-8.086, -6.673, 12.83], [-2.61, 1.437, 12.83], [-2.619, -2.558, 13.023], [-10.842, -9.633, 12.832], [-5.357, -5.533, 12.808], [-10.777, -5.555, 12.828], [-5.392, 2.632, 12.914], [-5.353, -1.458, 12.91], [-8.835, -8.809, 13.235], [-8.909, -0.559, 13.152], [-8.821, -4.653, 13.181], [-14.337, -8.79, 13.203], [-3.437, -0.591, 13.229], [-11.547, -7.54, 13.176], [-6.149, -3.421, 13.242], [-11.622, -3.481, 13.177], [-11.597, -11.622, 13.169], [-6.095, 0.628, 13.241], [-12.375, -5.558, 13.617], [-6.984, -1.415, 13.741], [-6.902, -5.527, 13.665], [-12.434, -9.657, 13.681], [-1.528, -1.402, 14.211], [-9.678, -10.76, 13.647], [-9.68, -2.568, 13.714], [-9.642, -6.664, 13.727], [-4.198, 1.478, 13.626], [-4.251, -2.67, 14.199], [-13.399, -2.126, 15.594], [-11.977, -4.811, 15.992], [-10.514, -7.554, 15.87], [-14.627, -6.172, 15.968], [-13.23, -8.871, 15.908], [-17.323, -7.399, 15.839], [-15.916, -10.192, 15.827], [-20.138, -8.794, 15.841], [-18.632, -12.008, 15.562], [-17.398, -14.538, 15.855], [-21.565, -13.237, 15.445], [-9.216, -3.562, 15.897], [-11.274, -2.867, 16.086], [-9.956, -5.521, 16.044], [-13.971, -4.162, 16.068], [-12.663, -6.87, 16.051], [-16.658, -5.492, 16.03], [-15.338, -8.233, 16.071], [-13.896, -10.936, 16.032], [-17.998, -9.614, 15.749], [-16.608, -12.395, 16.025], [-20.703, -10.942, 15.747], [-19.425, -13.825, 16.047], [-7.134, -4.241, 16.051], [-7.059, -4.225, 18.01], [-11.236, -2.808, 18.037], [-9.818, -5.559, 18.032], [-13.978, -4.149, 18.065], [-12.574, -6.883, 18.049], [-16.703, -5.52, 18.056], [-15.33, -8.246, 18.04], [-13.95, -10.977, 18.031], [-18.05, -9.646, 17.922], [-16.714, -12.349, 17.984], [-20.742, -11.013, 17.924], [-19.446, -13.696, 18.001], [-13.289, -2.144, 18.015], [-11.909, -4.857, 18.039], [-10.543, -7.566, 18.017], [-14.644, -6.211, 18.04], [-13.266, -8.928, 18.019], [-17.377, -7.585, 17.995], [-16.0, -10.295, 17.973], [-20.094, -8.955, 17.967], [-18.727, -11.674, 17.932], [-17.354, -14.406, 17.992], [-21.474, -13.008, 17.98], [-9.157, -3.522, 18.022], [-13.262, -2.156, 20.131], [-11.89, -4.87, 20.131], [-10.519, -7.584, 20.131], [-14.633, -6.227, 20.131], [-13.262, -8.941, 20.131], [-17.375, -7.584, 20.131], [-16.004, -10.298, 20.131], [-20.118, -8.941, 20.131], [-18.747, -11.656, 20.131], [-17.375, -14.37, 20.131], [-21.489, -13.013, 20.131], [-9.148, -3.513, 20.131], [-11.205, -2.834, 20.131], [-9.834, -5.549, 20.131], [-13.947, -4.192, 20.131], [-12.576, -6.906, 20.131], [-16.69, -5.549, 20.131], [-15.318, -8.263, 20.131], [-13.947, -10.977, 20.131], [-18.061, -9.62, 20.131], [-16.69, -12.334, 20.131], [-20.804, -10.977, 20.131], [-19.432, -13.691, 20.131], [-7.091, -4.192, 20.131], [-7.091, -4.192, 22.243], [-11.205, -2.834, 22.243], [-9.834, -5.549, 22.243], [-13.947, -4.192, 22.243], [-12.576, -6.906, 22.243], [-16.69, -5.549, 22.243], [-15.318, -8.263, 22.243], [-13.947, -10.977, 22.243], [-18.061, -9.62, 22.243], [-16.69, -12.334, 22.243], [-20.804, -10.977, 22.243], [-19.432, -13.691, 22.243], [-13.262, -2.156, 22.243], [-11.89, -4.87, 22.243], [-10.519, -7.584, 22.243], [-14.633, -6.227, 22.243], [-13.262, -8.941, 22.243], [-17.375, -7.584, 22.243], [-16.004, -10.298, 22.243], [-20.118, -8.941, 22.243], [-18.747, -11.656, 22.243], [-17.375, -14.37, 22.243], [-21.489, -13.013, 22.243], [-9.148, -3.513, 22.243]]}, "notes_on_the_results": {"warnings": ["The ceramic's top, from which the height is taken, is at its highest B, and 0.55 Å above the bare face's. Of the atoms in its outer 1 Å, 3 of 20 B have risen by 0.10 to 0.55 Å and 1 of 20 B has sunk by 0.10 Å. The rest have kept their heights within 0.1 Å.", "By PET-MAD's energies of known phases, these two would react, by 0.16 eV an atom. This is their contact before any new phase has grown."]}, "run_times": ["search of a film's placings with PET-MAD (216 atoms): 186 s on 16 vCPUs (Intel Xeon).", "r²SCAN+rVV10 relaxation of a slab, 5 runs (96 to 216 atoms): 66 to 2,413 s each on 16 vCPUs (AMD EPYC, Intel Xeon)."]}